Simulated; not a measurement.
{"formula": "Sr2MgIr3Ga4", "space_group": "P-4m2", "property": "orbital make-up of the electronic states", "method": {"name": "r²SCAN, with Löwdin's projections of the states", "program": "our DFT code", "known_error": "In our tests on 61 crystals, our DFT code and VASP agreed within 0.05 eV on a centre and 1 point on a share nine times in ten, but another choice of orbitals often changes a share by 10 to 60% of itself, and typically moves a centre by 0.1 eV, or by 0.3 for an early metal's d and 0.7 for a metal's p."}, "notes": ["Our DFT code projects the states on free atoms' orbitals, made orthogonal by Löwdin's method, and our own script averages over energy, so counts and shares are approximate.", "A shell's centre is the mean energy of the middle 80% of its filled states, over all its element's atoms, and its marks are the means around their 10% and 90% points. Its count includes its share of the bonds, so a formally empty shell has one too.", "Energies are from the Fermi level, and states are counted down to −12 eV, or −17 for Ga 4s and Ga 4p. A shell may have gaps between its marks, so its centre is a mean and needn't be a level. Weight in a distant band can pull a mark far out, and the centre too.", "Densities of states are of both spins, and are converged to about 5%, except beside narrow peaks and in dips. Those at the Fermi level are averaged over about 0.1 eV, so beside a steep edge they take in its tail.", "The rest of the states lies in shells that aren't named, such as most elements' outer s, or in no orbital, as between the atoms. Most metals' empty p shells aren't projected on, so their neighbours' counts and shares take in part of that weight.", "The empty d shell of Sr is projected on for the shares, and not for the counts.", "The d shell of Sr is wide enough to take in part of the neighbours' states, so its weight at the Fermi level can be too high.", "These states are calculated without spin–orbit coupling, which would split Ir 5d."], "structure": {"cell": {"a": 4.293, "c": 10.73}, "sites": [["Sr", "2g", 0, 0.5, 0.2602], ["Mg", "1a", 0, 0, 0], ["Ir", "1b", 0.5, 0.5, 0], ["Ir", "2g", 0, 0.5, 0.6252], ["Ga", "1c", 0.5, 0.5, 0.5], ["Ga", "1d", 0, 0, 0.5], ["Ga", "2g", 0, 0.5, 0.8603]], "relaxed_in": "r²SCAN", "starting_structure": "a calculated one from the Alexandria database"}, "values": {"filled_shells": {"Ir 5d": {"electrons_per_atom": 8.3, "centre_eV": -2.4, "lower_mark_eV": -4.1, "upper_mark_eV": -1.1}, "Ga 4s": {"electrons_per_atom": 1.3, "centre_eV": -6.76, "lower_mark_eV": -8.6, "upper_mark_eV": -2.5}, "Ga 4p": {"electrons_per_atom": 2.4, "centre_eV": -2.97, "lower_mark_eV": -5.9, "upper_mark_eV": -0.5}}, "states_at_the_fermi_level_per_eV_per_atom": 0.52, "mean_states_per_eV_per_atom_in_ranges_from_the_fermi_level": {"−1.5 to 0 eV": 0.49, "−0.3 to 0 eV": 0.5, "0 to 0.3 eV": 0.5, "0 to 1.5 eV": 0.49}, "shares_at_the_fermi_level_percent": {"Ga 4p": 39, "Ir 5d": 31, "Sr 4d": 15, "Ga 4s": 5, "the rest": 10}, "states_at_the_fermi_level_per_eV_per_atom_of_its_element": {"Sr 4d": 0.38, "Ir 5d": 0.54, "Ga 4s": 0.068, "Ga 4p": 0.51}}, "ground_state": {"method": "r²SCAN", "program": "our DFT code", "energy_above_hull_meV_per_atom": 82, "magnetic_order": "none"}, "notes_on_the_results": {"notes": ["Within 1.5 eV of the Fermi level the density of states, per eV and atom and averaged over about 0.1 eV, is highest (0.77) at the lower end of that range. Within 1.5 eV of the Fermi level it is lowest (0.32) at −0.90 eV."]}, "run_times": {"this_property": ["Our DFT code, r²SCAN single point with density of states, 2 runs (10 atoms, 256 k-points, 1,350-point k-mesh for the density of states): 18 to 29 s each on 16 vCPUs (AMD EPYC).", "Of these, the runs added for the analysis of the shells (methods run: r²SCAN) used 7.7 vCPU-minutes.", "Of these, the runs added for the analysis of the Fermi level (methods run: r²SCAN) used 4.8 vCPU-minutes.", "A calculation may also rest on runs that weren't added for it."]}}